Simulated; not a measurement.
{"formula": "C38H22Br2N2O6Zn", "space_group": "P-1", "property": "effective masses", "method": {"name": "r²SCAN+rVV10 without spin–orbit coupling or phonons, as the bare bands' conductivity masses, averaged over each edge's carriers at 300 K", "program": "The DFT code and BoltzTraP2 26.3.1"}, "notes": ["A carrier's mass is the harmonic mean over directions.", "The distance to the next band is the least at one k-point, among the states within 0.1 eV of the edge.", "A density-of-states mass gives the effective density of states at 300 K, and can lie under the conductivity mass where a band isn't parabolic.", "Values are capped at 50 mₑ. A heavier mass is only rough, and the interpolation's noise can make it far too light.", "Coordinates of k are in the reciprocal axes of the conventional cell."], "caution": "The crystal's structure or ground state is in some doubt; see the notes after the results.", "structure": {"cell": {"a": 7.86, "b": 9.475, "c": 11.017, "alpha": 106.05, "beta": 103.69, "gamma": 98.89}, "sites": [["N", "2i", 0.274, 0.1148, 0.0276], ["H", "2i", 0.0218, 0.3426, 0.388], ["H", "2i", 0.1044, 0.5968, 0.0556], ["H", "2i", 0.1969, 0.3756, 0.1084], ["H", "2i", 0.2044, 0.1599, 0.8521], ["H", "2i", 0.2313, 0.7116, 0.9376], ["H", "2i", 0.3066, 0.148, 0.6607], ["H", "2i", 0.3096, 0.8138, 0.7667], ["H", "2i", 0.3551, 0.4021, 0.3384], ["H", "2i", 0.3726, 0.0797, 0.2057], ["H", "2i", 0.4077, 0.6471, 0.5183], ["H", "2i", 0.4839, 0.7186, 0.1302], ["Zn", "1a", 0, 0, 0], ["C", "2i", 0.0706, 0.1259, 0.2965], ["C", "2i", 0.0778, 0.2511, 0.4082], ["C", "2i", 0.1395, 0.8697, 0.2201], ["C", "2i", 0.1432, 0.0026, 0.3239], ["C", "2i", 0.1628, 0.2578, 0.5339], ["C", "2i", 0.17, 0.6049, 0.1561], ["C", "2i", 0.199, 0.7419, 0.2558], ["C", "2i", 0.2255, 0.0158, 0.4575], ["C", "2i", 0.2377, 0.1415, 0.5613], ["C", "2i", 0.2239, 0.4828, 0.1858], ["C", "2i", 0.2837, 0.7551, 0.3867], ["C", "2i", 0.311, 0.8977, 0.493], ["C", "2i", 0.3157, 0.1703, 0.9362], ["C", "2i", 0.312, 0.4976, 0.316], ["C", "2i", 0.3418, 0.6332, 0.4161], ["C", "2i", 0.3706, 0.7567, 0.9464], ["C", "2i", 0.4084, 0.1243, 0.1324], ["C", "2i", 0.4128, 0.814, 0.8515], ["C", "2i", 0.4902, 0.2371, 0.9461], ["O", "2i", 0.0034, 0.1333, 0.1819], ["O", "2i", 0.0869, 0.8529, 0.0992], ["O", "2i", 0.4009, 0.9186, 0.6066], ["Br", "2i", 0.1939, 0.4349, 0.6783]], "relaxed_in": "r²SCAN+rVV10", "starting_structure": "a measured one from the Crystallography Open Database"}, "values": {"electron_mass_mₑ": 4.6, "electron_masses_by_direction_mₑ": {"along b": 1.7, "normal to the bc plane": 24, "at 15° from c": 43}, "electron_density_of_states_mass_mₑ": 5.9, "effective_density_of_conduction_states_at_300_K_per_cm3": 3.6e+20, "conduction_bottom_at": "zone-boundary point k = (0, 0, 0.5)", "distance_to_the_next_conduction_band_eV": 0.0, "hole_mass_mₑ": 24, "hole_masses_by_direction_mₑ": {"at 16° from b": 15, "at 22° from the normal to the bc plane": 19, "at 2° from the normal to the ab plane": "over 50"}, "hole_density_of_states_mass_mₑ": 11, "effective_density_of_valence_states_at_300_K_per_cm3": 9.6e+20, "valence_top_at": "zone-boundary point k = (0.5, 0, 0)", "distance_to_the_next_valence_band_eV": 0.08}, "ground_state": {"method": "r²SCAN+rVV10", "program": "dft", "energy_above_hull_meV_per_atom": 263, "magnetic_order": "none"}, "notes_on_the_results": {"notes": ["Holes, whose edge lies at the zone-boundary point k = (0.5, 0, 0): 15.0 mₑ at 16° from b, 18.7 at 22° from the normal to the bc plane and 170 at 2° from the normal to the ab plane, with a harmonic mean of 23.8. Their density-of-states mass, with all bands and valleys, is 11.4 mₑ. At the edge's own wavevector, the next band lies 0.17 eV lower. Among the states within 0.1 eV of the edge, that vertical distance falls to about 0.08 eV.", "The remaining notes are on the crystal's structure and ground state.", "Its volume ends 6% smaller than in the measured structure from which it began. The calculation leaves out thermal and zero-point expansion.", "In our tests on crystals of molecules, so narrow a gap in r²SCAN+rVV10 was typically 25 to 40% narrower than HSE06's, which may itself be too narrow."], "on_the_method": {"known_error": "We have no test on crystals of molecules or on bands as narrow as its electrons' and holes', whose masses depend strongly on the functional, and whose real carriers often hop as small polarons."}}, "run_times": {"this_property": ["r²SCAN+rVV10 single point with band energies, 5 runs (71 atoms, 12 k-points): from 26 s (bands at 42 k-points) to 94 s (bands at 320 k-points) on 16 vCPUs, summing to 5.5 min.", "BoltzTraP2, band interpolation and Boltzmann transport (71 atoms, 5 bands, 464 irreducible k-points): 4 s on 4 vCPUs (AMD EPYC).", "Together these used 87 vCPU-minutes."]}}